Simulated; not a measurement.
{"formula": "CaAs2S4", "space_group": "P1", "property": "piezoelectric response", "method": {"name": "r²SCAN+rVV10, from the Berry phases and stresses of strained cells, the Born charges and the vibrations at Γ, at 0 K, with the response to a field in r²SCAN", "program": "dft", "known_error": "In our tests of r²SCAN on three crystals like wurtzite, d₃₃ was 2 to 20% from the measured one, and a soft crystal's coefficients, or those whose electrons' and atoms' parts largely cancel, can be much further off."}, "notes": ["The coefficients are the independent ones of one domain, in Voigt's notation, with x along a and y in the plane of a and b. e is for a held strain, and d for a free crystal. Both change sign in the inverted crystal.", "The remaining notes are on the crystal's structure and ground state.", "The gap in r²SCAN+rVV10 is typically 20 to 30% too narrow, by our tests."], "values": {"largest_longitudinal_e_C_per_m2": 0.85, "largest_longitudinal_d_pC_per_N": 23.0, "largest_shear_d_pC_per_N": 53.8, "size_of_hydrostatic_d_pC_per_N": 17.7, "largest_longitudinal_g_mV_m_per_N": 134, "largest_thickness_coupling_k2_percent": 7.8, "largest_shear_thickness_coupling_k2_percent": 5.2, "largest_clamped_film_e31f_C_per_m2": 1.22, "largest_harvesting_figure_GPa": 4.5, "e_C_per_m2": {"e11": 0.34, "e12": 0.11, "e13": -0.05, "e14": 0.13, "e15": 0.11, "e16": -0.14, "e21": -0.1, "e22": 0.19, "e23": 0.03, "e24": 0.09, "e25": -0.02, "e26": 0.0, "e31": 1.04, "e32": 0.22, "e33": 0.48, "e34": 0.23, "e35": -0.33, "e36": -0.22}, "d_pC_per_N": {"d11": 4.3, "d12": 0.1, "d13": -0.5, "d14": 14.9, "d15": 6.4, "d16": -16.2, "d21": -1.9, "d22": 3.4, "d23": 0.8, "d24": 7.6, "d25": -0.4, "d26": 0.0, "d31": 10.5, "d32": -3.3, "d33": 10.0, "d34": 24.7, "d35": -20.4, "d36": -38.2}}, "structure": {"cell": {"a": 5.497, "b": 5.642, "c": 5.742, "alpha": 103.72, "beta": 107.04, "gamma": 91.25}, "sites": [["Ca", "1a", 0, 0, 0], ["As", "1a", 0.2275, 0.7159, 0.5678], ["As", "1a", 0.5769, 0.5596, 0.1315], ["S", "1a", 0.1615, 0.0894, 0.5517], ["S", "1a", 0.5259, 0.9359, 0.0791], ["S", "1a", 0.638, 0.6235, 0.5507], ["S", "1a", 0.9973, 0.5243, 0.1238]], "relaxed_in": "r²SCAN+rVV10", "starting_structure": "a calculated one from the Alexandria database"}, "ground_state": {"method": "r²SCAN+rVV10", "program": "dft", "energy_above_hull_meV_per_atom": 77, "magnetic_order": "none"}, "notes_on_the_results": {"notes": ["Elastic constants, with the atoms free and no field: C₁₁ = 83.5, C₁₂ = 12.8, C₁₃ = 11.8, C₂₂ = 52.3, C₂₃ = 14.2, C₃₃ = 62.0, C₄₄ = 10.9, C₅₅ = 18.3 and C₆₆ = 8.0 GPa, among others.", "The longitudinal e is largest in size along (x, y, z) = (−0.50, 0.18, 0.85), at +0.85 C/m². Of that, +0.02 comes from the electrons with the atoms held, and +0.83 from the atoms' shifts, to which the vibration at 71 cm⁻¹ (48% As and 43% S, by kinetic energy) gives +0.44.", "A plate's most nearly longitudinal thickness vibration has a coupling k² of up to 7.8%, with the plate's normal along (x, y, z) = (−0.45, 0.50, 0.74). Along it, the static permittivity with the cell held is 17.5, and the stiffness against stretching is 45 GPa. A shear thickness vibration's k² is up to 5.2%, with the normal along (x, y, z) = (−0.14, 0.25, 0.96). Its motion is along (x, y, z) = (0.87, −0.49, 0.09), with an e of 0.53 C/m² in size and a stiffness at zero field of 20.0 GPa. The static permittivity along that normal is 28.8.", "In a film that its substrate holds in the plane, the transverse coefficient e₃₁,f, which is the charge on its faces for a stretch in the plane, is up to 1.22 C/m² in size, with the film's normal along (x, y, z) = (0.20, −0.25, 0.95). With that normal, e₃₁,f is +1.22 C/m² for a stretch along (x, y, z) = (0.91, −0.30, −0.28), against +0.18 for one across that. Of the +1.22, −0.12 comes from the electrons with the atoms held, and +1.34 from the atoms' shifts, to which the vibration at 71 cm⁻¹ (48% As and 43% S, by kinetic energy) gives +0.71. The harvesting figure e₃₁,f²/ε is up to 4.5 GPa, with the normal along (x, y, z) = (0.17, −0.35, 0.92), where e₃₁,f is 1.20 C/m² in size and the film's relative permittivity is 36.6.", "In size, the largest longitudinal d is 23.0 pC/N, along (x, y, z) = (−0.38, 0.40, 0.84). The largest voltage coefficient g of a plate with electrodes on its faces, which is d over the free crystal's permittivity, both along its normal, is 134 mV m/N, along (x, y, z) = (−0.40, 0.66, 0.63). The largest shear coefficient of any cut is 53.8 pC/N in size, with the field along (x, y, z) = (0.48, 0.00, 0.87), and the shear in the plane normal to the field. The hydrostatic coefficient, which is the polarisation that an equal pressure on all sides gives, is 17.7 pC/N in size."]}, "run_times": {"this_property": ["r²SCAN+rVV10 finite-difference Γ-point phonons with their ground state (7 atoms, 144 k-points): 3.5 min on 16 vCPUs (Intel Xeon).", "r²SCAN DFPT permittivity and Born charges with their ground state (7 atoms, 144 k-points, 336-point k-mesh for the density and further k-points of its own for the field's response): 2.2 min on 16 vCPUs (Intel Xeon).", "r²SCAN+rVV10 single point with Berry-phase polarisation, 13 runs (7 atoms, 6×6×6 k-mesh): 10 to 25 s each on 16 vCPUs, summing to 3.5 min.", "Together these used 2.4 vCPU-hours."]}}